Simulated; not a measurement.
{"formula": "YVSn", "space_group": "P4/nmm", "property": "Mössbauer parameters", "of": {"nucleus": "119Sn"}, "method": {"name": "r²SCAN", "program": "dft", "known_error": "In our tests its isomer shifts missed 27 measured ones by 0.12 mm/s on average, and its splittings were typically a quarter off, and too large for tin(II)."}, "notes": ["The parameters are for atoms at rest. Velocities are for the γ ray of 23.87 keV. The splitting has the sign of eQVzz, for the excited level's tabulated quadrupole moment Q of −132 mb (Stone, IAEA, INDC(NDS)-0833, 2021).", "The hyperfine field rests on the calculated magnetic order, leaves out its orbital and dipolar parts, and isn't given as a value. At Sb in Pd₂MnSb it was 15% too large (Phys. Rev. C 13, OSTI 7362589).", "The isomer shift is against CaSnO₃ or SnO₂, from the density at the nucleus by a straight line that is fitted to the measured shifts of 27 sites. How well it ranks similar crystals hasn't been tested.", "Spin–orbit coupling is left out, which can move the gradients at and beside Sn. In our tests it moved some heavy elements' by next to nothing, and Bi's in Bi₂Se₃ by over half.", "The gradients are those of the magnetic state, whose order, uneven filling of the orbitals or slight distortion can give a site a gradient or an asymmetry that the structure's symmetry forbids.", "The remaining notes are on the crystal's structure and ground state.", "r²SCAN can give a metal moments that are too large, or that the real one lacks, and can choose the wrong order.", "r²SCAN's large moments on V made several metals' volumes over 5% too large in our tests."], "structure": {"origin_choice": 2, "cell": {"a": 4.231, "c": 7.834}, "sites": [["Y", "2c", 0.25, 0.25, 0.3424], ["V", "2a", 0.75, 0.25, 0], ["Sn", "2c", 0.25, 0.25, 0.7582]], "relaxed_in": "r²SCAN", "starting_structure": "a guess, made by putting other elements into a known structure and scaling its cell"}, "values": {"sites": {"Sn": {"isomer_shift_mm_per_s": 1.7, "quadrupole_splitting_mm_per_s": -0.22, "Vzz_1e21_V_per_m2": 2.6, "asymmetry": 0, "Vzz_axis": "along c", "contact_hyperfine_field_T": null}}}, "ground_state": {"method": "r²SCAN", "program": "dft", "energy_above_hull_meV_per_atom": 112, "magnetic_order": "antiferromagnetic"}, "notes_on_the_results": {"notes": ["At Sn the calculation gives a contact hyperfine field of zero.", "By Löwdin's projections, Sn's valence shell holds 1.36 s and 3.44 p electrons, of which the p orbital along the axis of Vzz holds 1.17 electrons, and the two across it 1.14 each on average. These counts move charge from anions to cations, so they compare only between sites with like neighbours, and to about 0.03 electron. In our tests an imbalance of under 0.2 electron followed the gradient poorly. In a few test crystals an s electron was worth about +3.6 mm/s of shift, and a p electron −0.4."]}, "run_times": {"this_property": ["r²SCAN single point with electric field gradients, 2 runs (6 atoms, spin-polarised): 35 s (1,296 k-points) and 73 s (2,744 k-points) on 16 vCPUs (AMD EPYC).", "r²SCAN single point (6 atoms, 648 k-points, spin-polarised): 66 s on 4 vCPUs (AMD EPYC).", "Together these used 33 vCPU-minutes."]}}